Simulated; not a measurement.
{"formula": "Hf2Si", "space_group": "Pnma", "property": "orbital make-up of the electronic states", "method": {"name": "r²SCAN, with Löwdin's projections of the states", "program": "our DFT code", "known_error": "In our tests on 61 crystals, our DFT code and VASP agreed within 0.05 eV on a centre and 1 point on a share nine times in ten, but another choice of orbitals often changes a share by 10 to 60% of itself, and typically moves a centre by 0.1 eV, or by 0.3 for an early metal's d and 0.7 for a metal's p."}, "notes": ["Our DFT code projects the states on free atoms' orbitals, made orthogonal by Löwdin's method, and our own script averages over energy, so counts and shares are approximate.", "A shell's centre is the mean energy of the middle 80% of its filled states, over all its element's atoms, and its marks are the means around their 10% and 90% points. Its count includes its share of the bonds, so a formally empty shell has one too.", "Energies are from the Fermi level, and states are counted down to −17 eV. A shell may have gaps between its marks, so its centre is a mean and needn't be a level. Weight in a distant band can pull a mark far out, and the centre too.", "Densities of states are of both spins, and are converged to about 5%, except beside narrow peaks and in dips. Those at the Fermi level are averaged over about 0.1 eV, so beside a steep edge they take in its tail.", "The rest of the states lies in shells that aren't named, such as most elements' outer s, or in no orbital, as between the atoms. Most metals' empty p shells aren't projected on, so their neighbours' counts and shares take in part of that weight.", "These states are calculated without spin–orbit coupling, which would split Hf 5d."], "caution": "The crystal's structure or ground state is in some doubt; see the notes after the results.", "values": {"filled_shells": {"Hf 5d": {"electrons_per_atom": 3.2, "centre_eV": -2.12, "lower_mark_eV": -5.9, "upper_mark_eV": -0.3}, "Si 3p": {"electrons_per_atom": 3.0, "centre_eV": -3.28, "lower_mark_eV": -5.3, "upper_mark_eV": -1.4}}, "states_at_the_fermi_level_per_eV_per_atom": 0.76, "mean_states_per_eV_per_atom_in_ranges_from_the_fermi_level": {"−1.5 to 0 eV": 0.71, "−0.3 to 0 eV": 0.76, "0 to 0.3 eV": 0.67, "0 to 1.5 eV": 0.58}, "shares_at_the_fermi_level_percent": {"Hf 5d": 84, "Si 3p": 9, "the rest": 8}, "states_at_the_fermi_level_per_eV_per_atom_of_its_element": {"Hf 5d": 0.95, "Si 3p": 0.2}}, "structure": {"cell": {"a": 5.86, "b": 4.376, "c": 8.66}, "sites": [["Hf", "4c", 0.0856, 0.25, 0.1974], ["Hf", "4c", 0.156, 0.25, 0.545], ["Si", "4c", 0.1968, 0.25, 0.8673]], "relaxed_in": "r²SCAN", "starting_structure": "a guess, made by putting other elements into a known structure and scaling its cell"}, "ground_state": {"method": "r²SCAN", "program": "our DFT code", "energy_above_hull_meV_per_atom": 268, "magnetic_order": "none"}, "notes_on_the_results": {"notes": ["Within 1.5 eV of the Fermi level the density of states, per eV and atom and averaged over about 0.1 eV, is highest (0.86) at −1.35 eV. It stays above half of that from −2.88 to +0.42 eV, which reaches beyond those 1.5 eV. Within 1.5 eV of the Fermi level it is lowest (0.33) at +0.60 eV.", "The remaining notes are on the crystal's structure and ground state.", "Started from a learned potential's guess instead, DFT relaxes the crystal into another form, with space group Pnma and 18.97 Å³ per atom, which is 104 meV per atom lower.", "The crystal lies 268 meV per atom above another structure of this formula, one from the Materials Project in space group I4/mcm."]}, "run_times": {"this_property": ["Our DFT code, r²SCAN single point with density of states (12 atoms, 192 k-points, 1,320-point k-mesh for the density of states): 42 s on 16 vCPUs (AMD EPYC)."]}}